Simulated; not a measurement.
{"formula": "CaAu3Ge", "space_group": "I4mm", "property": "electric field gradients and quadrupole couplings", "method": {"name": "r²SCAN", "program": "dft", "known_error": "These runs use's own PAW data, which differ from the ground state's."}, "notes": ["The gradients are for atoms at rest. Vzz is the tensor's principal value of largest size. A coupling is the size of eQVzz/h, for the isotope's tabulated quadrupole moment Q (Stone, IAEA, INDC(NDS)-0833, 2021). A site's number counts its element's sites in the structure's order.", "Spin–orbit coupling is left out, which can move the gradients at and beside Au. In our tests it moved some heavy elements' by next to nothing, and Bi's in Bi₂Se₃ by over half."], "caution": "Some of these results are doubtful; see the notes after them.", "structure": {"cell": {"a": 4.465, "c": 10.615}, "sites": [["Ca", "2a", 0, 0, 0], ["Au", "2a", 0, 0, 0.4029], ["Au", "4b", 0, 0.5, 0.2429], ["Ge", "2a", 0, 0, 0.6316]], "relaxed_in": "r²SCAN", "starting_structure": "a guess, made by putting other elements into another crystal's structure, and relaxing or resizing it with learned potentials"}, "values": {"sites": {"Ca": {"Vzz_1e21_V_per_m2": -0.03}, "Au1": {"Vzz_1e21_V_per_m2": -12.3, "asymmetry": 0.0, "Vzz_axis": "along c (towards a neighbouring Ge)", "isotope": "197Au", "quadrupole_coupling_size_MHz": 162, "highest_NQR_line_MHz": 81.0}, "Au2": {"Vzz_1e21_V_per_m2": -6.61, "asymmetry": 0.98, "isotope": "197Au", "quadrupole_coupling_size_MHz": 87.4, "highest_NQR_line_MHz": 50.3}, "Ge": {"Vzz_1e21_V_per_m2": null}}}, "ground_state": {"method": "r²SCAN", "program": "dft", "energy_above_hull_meV_per_atom": 50, "magnetic_order": "none"}, "notes_on_the_results": {"notes": ["In 10²¹ V/m², Vzz comes out as +0.07 (asymmetry 0.00) at Ge. That isn't given as a value, since it changes much with the k-points.", "By Löwdin's projections in the DFT code, Au1's d orbitals hold 9.69 electrons, and dxy + dx²−y² − (dxz + dyz)/2 − dz² is +0.07, with z along the axis of Vzz; Au2's d orbitals hold 9.68 electrons, and dxy + dx²−y² − (dxz + dyz)/2 − dz² is +0.07, with z along the axis of Vzz. These counts move charge from anions to cations, so they compare only between sites with like neighbours, and to about 0.03 electron. A positive imbalance makes Vzz more positive, but uneven p orbitals, which aren't counted, often outweigh it.", "The gradient at Au1 and Au2 is less sure than the known error says. Those of linear gold(I) were 11 to 38% too small, and those of square-planar gold(III) up to 1.9 mm/s off, most of all where the measured one is near zero.", "At Ca, a coarser mesh of k-points may change the gradient by up to a quarter, or by 0.04 × 10²¹ V/m² where it is small.", "At Ca the asymmetry comes out as 0.00, and 43Ca's coupling and highest NQR line as 0.029 and 0.006 MHz. Only Vzz is given as a value, and it shows only that the gradient is near zero, since in a metal so small a one may be mostly the k-mesh's noise.", "Where the asymmetry is near 1, Vzz's sign and axis say little.", "The remaining notes are on the crystal's structure and ground state.", "Another structure of this formula, one built by analogy with a form of SrAu₃Ge, in space group P4/nmm, lies 23 meV per atom below the crystal."]}, "run_times": {"this_property": ["r²SCAN single point with electric field gradients (5 atoms, 3,888 k-points): 2.9 min on 4 vCPUs (Intel Xeon).", "r²SCAN single point with electric field gradients on a coarser k-mesh as a check (5 atoms, 1,728 k-points): 53 s on 4 vCPUs (Intel Xeon).", "r²SCAN single point (5 atoms, 864 k-points): 21 s on 4 vCPUs (AMD EPYC).", "Together these used 17 vCPU-minutes."]}}